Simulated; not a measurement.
{"formula": "TaN", "space_group": "Fm-3m", "property": "core-level binding energy in X-ray photoemission", "of": {"line": "N 1s"}, "method": {"name": "HSE06 without the valence electrons' spin–orbit coupling, with a core electron lifted to the Fermi level on one atom in a supercell of 32 atoms, and the valence electrons relaxed (ΔSCF)", "program": "dft", "known_error": "In our tests without moments, this calculation in HSE06 missed 25 measured lines of B to Ti by 0.45 eV on average, mostly on the low side."}, "notes": ["The energies are the calculation's own, with no measured line to set their scale. In the supercell, the DFT code's search for a lower state of the electrons was off. Satellites, vibrations and surfaces are left out."], "values": {"binding_energy_from_the_fermi_level_eV": 398.1, "counted_from": "the Fermi level"}, "structure": {"cell": {"a": 4.396}, "sites": [["Ta", "4a", 0, 0, 0], ["N", "4b", 0.5, 0.5, 0.5]], "relaxed_in": "r²SCAN", "starting_structure": "a calculated one from the Materials Project"}, "ground_state": {"method": "r²SCAN", "program": "dft", "energy_above_hull_meV_per_atom": 397, "magnetic_order": "none"}, "notes_on_the_results": {"notes": ["The same calculation in plain r²SCAN gives 398.46 eV. Part of that difference is the core's own, and alike in all of the element's crystals.", "The remaining notes are on the crystal's structure and ground state.", "The crystal lies 397 meV per atom above another structure of this formula, a measured one (COD 2106407) in space group P-62m."]}, "run_times": {"this_property": ["HSE06 single point (2 atoms, 1,024 k-points): 10 s on 16 vCPUs (AMD EPYC).", "HSE06 ΔSCF core-level binding energy from a ground state and a spin-polarised core-hole run (32 atoms, 4×4×4 k-mesh): 3.3 min on 16 vCPUs (AMD EPYC).", "r²SCAN single point (2 atoms, 1,024 k-points): 9 s on 4 vCPUs (Intel Xeon).", "r²SCAN ΔSCF core-level binding energy from a ground state and a spin-polarised core-hole run (32 atoms, 4×4×4 k-mesh): 15 s on 16 vCPUs (AMD EPYC).", "Together these used 60 vCPU-minutes."]}}